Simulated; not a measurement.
{"formula": "AgCd2GaS4", "space_group": "Pmn2_1", "property": "point defect", "of": {"defect": "interstitial H"}, "method": {"name": "HSE06 supercell at one k-point, with the atoms held where r²SCAN left them after a search in PBEsol, and corrected for its size", "program": "VASP 6.6.1, with our DFT code for the band gap and the permittivities, and pydefect 0.10.1 for the correction", "known_error": "Hydrogen's levels were 0.09 eV from measured ones on average in eight semiconductors."}, "notes": ["Charges from +1 to −1 were calculated, in a supercell of 48 atoms whose images lie 9.6 Å apart. There, at one mean-value k-point, away from Γ, VASP relaxed twelve defect structures with PBEsol, and then, with r²SCAN, the best at each charge that the defect held. A relaxation stops, often at its first step in the second functional, once it is predicted to gain under 4 meV more in the first or 8 meV in the second, and that gain is counted. One that runs out of steps may have up to 50 meV left. The size correction (after Kumagai and Oba) uses a static permittivity of 8.8 to 9.2 by axis.", "Only its likeliest places were calculated, so a lower one may have been missed. Only the nearest neighbours are listed, so longer bonds may be left out.", "The remaining notes are on the crystal's structure and ground state.", "r²SCAN puts Cu's and Ag's filled d levels too high, so such a compound's gap is typically 0.6 to 1.1 eV too narrow, and can close."], "caution": "Some of these results are doubtful; see the notes after them.", "structure": {"cell": {"a": 8.178, "b": 6.926, "c": 6.631}, "sites": [["Ag", "2a", 0, 0.1596, 0], ["Cd", "4b", 0.2472, 0.3239, 0.496], ["Ga", "2a", 0, 0.8228, 0.4998], ["S", "2a", 0, 0.1338, 0.6146], ["S", "2a", 0, 0.8201, 0.1557], ["S", "4b", 0.2324, 0.6749, 0.6125]], "relaxed_in": "r²SCAN", "starting_structure": "a measured one from the Crystallography Open Database"}, "values": {"host_band_gap_eV": 2.22, "stable_charges": [1, -1], "further_charges_may_be_stable": true, "transition_levels": [{"charges": "+1/-1", "above_valence_band_eV": 2.14, "below_conduction_band_eV": 0.08}]}, "ground_state": {"method": "r²SCAN", "program": "our DFT code", "energy_above_hull_meV_per_atom": 0, "magnetic_order": "none"}, "notes_on_the_results": {"notes": ["VASP then ran HSE06 on three of the defect's structures and on the perfect cell, with the atoms held. Those are the states that were stable in r²SCAN or might become so, and the hybrid hasn't tested any other charge. The valence-band top is the perfect cell's highest level, moved by r²SCAN's step from its k-point to the true top, and the gap of 2.2 eV is HSE06's by our DFT code.", "As the Fermi level rises through the gap, the defect's charge goes from +1 to −1. (+1/−1) lies 2.14 eV above the valence-band top and 0.08 eV below the conduction-band bottom. It takes more than one electron at once, but there the charge 0 lies 0.05 eV higher by a hydrogen-like estimate, so near that a negative U isn't shown.", "Counting from the valence-band top, the study from r²SCAN's energies, in the same gap, has (+1/−1) at 2.02 eV.", "At a charge of +1, it has 1 S at 1.39 Å, and one Ag atom has moved 0.7 Å away from it. At a charge of −1, it has 1 Ga at 1.61 Å, and one Ga atom has moved 0.9 Å towards it.", "The level (+1/−1) lies so near the conduction-band bottom that the charge −1 may not be stable."]}, "run_times": {"this_property": ["Our DFT code, r²SCAN single point (16 atoms, 36 k-points): 11 s on 4 vCPUs (AMD EPYC).", "Our DFT code, HSE06 single point (16 atoms, 36 k-points): 1.9 min on 16 vCPUs (AMD EPYC).", "Our DFT code, r²SCAN single point with band energies (16 atoms, 54 k-points, bands at 4 k-points): 26 s on 4 vCPUs (AMD EPYC).", "Our DFT code, r²SCAN DFPT Γ-point phonons, permittivity and Born charges with their ground state (16 atoms, 48 k-points, 180-point k-mesh for the density and further k-points of its own for the field's response): 3.2 min on 16 vCPUs (AMD EPYC).", "pydefect, finite-size charge corrections, 15 runs: 2 to 3 s each on 4 vCPUs, summing to 36 s.", "Its runs, timed or not, include those on the perfect crystal, and the semilocal search for the defect's structures."]}}